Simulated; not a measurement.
{"formula": "CsCmMo2O8", "space_group": "Pccm", "property": "relaxed structure and formation energy", "method": {"name": "r²SCAN", "program": "dft", "known_error": "On compounds of Pa to Cm in our tests, with or without rVV10, it missed over 50 measured formation enthalpies by 0.07 to 0.08 eV per atom and 147 volumes by 2.2% on average."}, "notes": ["DFT took every step of the relaxation. No distortion of lower symmetry was looked for, except any that an order of spins or orbitals brings, so the crystal may be unstable against one.", "The values with spin–orbit coupling rest on a further run, with no atom moved and the spins started along c. All the others leave it out. With Pa to Cm we haven't tested the coupling's effect on the formation energy against measurement, and it can differ much between functionals and between programs.", "The hull is built from a list of measured and predicted phases of these elements, in the same method. Most of those were relaxed by a learned potential and then loosely by DFT, which in a few left the potential's cell as it was.", "In our tests the cohesive energies of 22 transition metals missed by 0.4 eV per atom on average, and a compound carries its elements' errors in proportion.", "In our tests the cohesive energies of Th to Cm missed by up to 1 eV per atom.", "The density takes Cm's mass number as 247.", "A label such as O1 counts that element's sites, in the structure's order.", "The formation energy is relative to bcc Cs, antiferromagnetic distorted double hcp Cm, bcc Mo and O₂ molecules.", "Nearly all the compounds of Cm from which the hull is built are copies of like elements' compounds, so a missing competing phase is likelier than usual.", "Curium has no stable isotope, so this crystal is radioactive.", "In a wide-gap oxide of Ti, V, Nb, Ta, Mo or W, the gap in r²SCAN is typically 0 to 15% below the measured edge of absorption, by our tests.", "With spin–orbit coupling a gap in r²SCAN is usually too narrow, so it needn't be nearer the real one than the gap without.", "r²SCAN can choose the wrong magnetic order, or give one to a crystal that really has none."], "structure": {"cell": {"a": 5.105, "b": 9.632, "c": 8.208}, "sites": [["Cs", "2e", 0, 0, 0.25], ["Cm", "2g", 0, 0.5, 0.25], ["Mo", "4q", 0.4797, 0.3018, 0], ["O", "4q", 0.2558, 0.5688, 0], ["O", "4q", 0.3796, 0.8605, 0], ["O", "8r", 0.2664, 0.3102, 0.1711]], "relaxed_in": "r²SCAN", "before_relaxation": {"source": "a guess, made by putting other elements into another crystal's structure, with its cell estimated from like compounds, by learned potentials and a fit to DFT's volumes", "space_group": "Pccm", "cell": {"a": 5.126, "b": 9.641, "c": 8.434}, "sites": [["Cs", "2e", 0, 0, 0.25], ["Cm", "2g", 0, 0.5, 0.25], ["Mo", "4q", 0.4775, 0.3034, 0], ["O", "4q", 0.2545, 0.5711, 0], ["O", "4q", 0.3861, 0.8584, 0], ["O", "8r", 0.2681, 0.3129, 0.1667]]}}, "values": {"formation_energy_eV_per_atom": -2.583, "energy_above_hull_meV_per_atom": 0, "cohesive_energy_eV_per_atom": 5.79, "band_gap_eV": 3.45, "gap_is_direct": false, "least_direct_gap_eV": 3.59, "density_g_per_cm3": 5.76, "volume_Å3_per_atom": 16.82, "magnetic_order": "antiferromagnetic", "kind_of_order_is_decided_in_this_method": true, "net_moment_μB_per_formula_unit": 0.0, "formation_energy_with_spin_orbit_eV_per_atom": -2.576, "band_gap_with_spin_orbit_eV": 2.81, "dimensions_of_bonding": 3, "is_polar": false, "nearest_neighbours_Å": {"Mo–O": 1.72, "Cm–O": 2.37, "Cs–O": 3.13}, "neighbours": {"Cs": "8 O (4 at 3.13 and 4 at 3.35 Å) [4 more O at 4.01 Å]", "Cm": "8 O (4 at 2.37 and 4 at 2.52 Å) [CmO₈ square antiprism]", "Mo": "4 O (1 at 1.72, 2 at 1.78 and 1 at 1.84 Å) [MoO₄ tetrahedron, angles 104 to 115°]", "O1": "1 Mo at 1.84 Å and 2 Cm at 2.52 Å", "O2": "1 Mo at 1.72 Å and 2 Cs at 3.13 Å", "O3": "1 Mo at 1.78 Å, 1 Cm at 2.37 Å and 1 Cs at 3.35 Å"}, "shortest_distances_of_other_pairs_Å": {"Cm–Mo": 3.72, "Mo–Mo": 3.82}, "lowest_mixture_of_other_formulas": [{"formula": "Cs3CmMo3O12", "space_group": "Pnma", "share_of_atoms": 0.528, "formation_energy_eV_per_atom": -2.474, "structure_is_by_analogy": true}, {"formula": "Cm2Mo3O12", "space_group": "C2/c", "share_of_atoms": 0.472, "formation_energy_eV_per_atom": -2.65, "structure_is_by_analogy": true}], "energy_above_that_mixture_meV_per_atom": -26}, "notes_on_the_results": {"notes": ["Through its 8 O, Cm shares edges with 2 Cm, and corners with 8 Mo. Through its 4 O, Mo shares corners with 4 Cm. That count leaves out Cs.", "Another structure of this formula, one built by analogy with a form of CsNdMo₂O₈, in space group P2/c, is level with the crystal, and has nearly the same volume.", "The relaxed crystal is itself among the listed phases, one built by analogy with a form of CsNdMo₂O₈.", "The band gap is indirect, from the zone-boundary point k = (0.5, 0, 0.5) to the zone-boundary point k = (0, 0.5, 0). The least direct gap lies at a point near k = (0.5, 0, 0.42). Here k is in the reciprocal axes of the conventional cell."]}, "run_times": {"relaxation_and_ground_state": ["r²SCAN single point, 10 runs (spin-polarised): from 72 s (24 atoms, 16 k-points, light settings) to 2.7 min (48 atoms, 8 k-points, light settings) on 4 vCPUs (Intel Xeon), summing to 17 min.", "r²SCAN single point, 6 runs (spin-polarised): from 13 s (48 atoms, 8 k-points, light settings) to 76 s (24 atoms, 108 k-points) on 16 vCPUs, summing to 4.3 min.", "r²SCAN relaxation (24 atoms, 24 k-points, spin-polarised, 7 steps): 58 s on 16 vCPUs (AMD EPYC).", "r²SCAN single point with band energies, 3 runs (24 atoms, spin-polarised): from 36 s (16 k-points, bands at 14 k-points) to 3.6 min (108 k-points, bands at 56 k-points) on 16 vCPUs (Intel Xeon), summing to 5.9 min.", "r²SCAN+SOC single point with band energies, 2 runs (24 atoms, 16 k-points): 3.4 min (bands at 14 k-points) and 43 min (with a search for the band edges over many further k-points) on 16 vCPUs (Intel Xeon).", "Together these used 16 vCPU-hours."]}}